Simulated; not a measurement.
{"formula": "MgZr5In3", "space_group": "P6_3/mcm", "property": "optical response and colour of a metal", "method": {"name": "r²SCAN", "program": "dft", "known_error": "In our tests on 21 metals, its reflectance near 633 nm missed the measured one by 4 percentage points in the median, but by 19 to 28 in copper, TiN and AuAl₂, and in an earlier test by 38 in VN."}, "notes": ["The spectrum is that of independent particles, without local fields or spin–orbit coupling. The free electrons' damping isn't calculated, but taken as 0.1 eV. The transitions between bands are smeared by 0.1 eV, and their lifetimes, which would smooth peaks and dips, are left out.", "A reflectance is a flat surface's at normal incidence, and the colour is that of its mirror reflection in daylight. They and ε are means over polarisations. The film is free-standing and has that mean ε, and the sunlight is AM1.5G. The sphere is far smaller than the wavelength, and a value for a range is a mean over photon energy. The dip is the lowest clear local minimum from 390 to 750 nm, and its place is only rough.", "The lowest plasmon is taken as the first energy at which ε₁ rises through zero with an ε₂ under 2, or under 5 if that zero is sharp. The strongest peak of energy loss can lie far higher. Over 8 eV ε₁ often grazes zero, so the plasmon can be many eV wide, and another zero could have counted. Its energy hasn't been tested against measurement."], "values": {"unscreened_plasma_energy_of_free_electrons_eV": 3.16, "least_unscreened_plasma_energy_over_polarisations_eV": 2.0, "polarisation_of_plasmon_and_onset": "along c", "lowest_plasmon_eV": 14.32, "interband_onset_eV": null, "reflectance_percent": {"450 nm": 52, "550 nm": 51, "633 nm": 52, "650 nm": 53}, "permittivity_at_633_nm": {"ε1": 3.5, "ε2": 21}, "dip_in_reflectance": {"wavelength_nm": 520, "reflectance_percent": 49}, "interband_ε2": {"0.5 eV": 29, "0.75 eV": 25, "1 eV": 24, "1.25 eV": 29, "1.5 eV": 23, "2 eV": 21, "3 eV": 17, "5 eV": 9.4}, "colour_CIELAB": {"L*": 77, "a*": 2, "b*": -1, "C*": 3}, "sunlight_absorbed_by_an_opaque_piece_percent": 46, "daylight_through_a_10_nm_film_percent": 23, "width_of_hyperbolic_range_eV": 0.0, "absorption_of_a_small_sphere_in_water_um2_per_um3": {"400 to 700 nm": 13, "700 to 1350 nm": 5.0}, "mean_interband_ε2_from_800_to_2500_nm": 26}, "structure": {"cell": {"a": 8.754, "c": 6.017}, "sites": [["Mg", "2b", 0, 0, 0], ["Zr", "4d", "1/3", "2/3", 0], ["Zr", "6g", 0.3223, 0, 0.25], ["In", "6g", 0.6542, 0, 0.25]], "relaxed_in": "r²SCAN", "starting_structure": "a calculated one from the Alexandria database"}, "ground_state": {"method": "r²SCAN", "program": "dft", "energy_above_hull_meV_per_atom": 8, "magnetic_order": "none"}, "notes_on_the_results": {"notes": ["The free electrons' plasma energy is 3.16 eV (2.0 across c and 4.7 along c). The plasmon is given for light polarised along c, where the crystal conducts best. That polarisation's ε₁ first rises through zero at 1.10 eV, but with an ε₂ of 15 that is too damped to count as a plasmon. The lowest zero that is sharp, or has little loss, is the plasmon at 14.32 eV.", "Up to 8 eV, the mean ε₂ of the transitions between bands has a local peak of 29 at 1.2 eV. For light polarised along c, the ε₂ of the transitions between bands is already over 1 at 0.3 eV, the lowest energy that is looked at, so no onset is given. A clear window, in which it stays under 1 just above the plasmon, is looked for only where the plasmon lies under 5 eV.", "At 633 nm, depending on the polarisation, it reflects 55% across c and 48% along c, a contrast of 7 points.", "The absorption of a small sphere of it in water has no strong, clear peak between 0.5 and 5 eV, but rises to 55 μm² per μm³ by 5 eV. The sphere's plasmon needs ε₁ near −3.5 and a small ε₂.", "From 0.40 eV to 1.09 eV, ε₁ is negative for one polarisation and positive for another, and that is the widest of several such stretches. But to count as hyperbolic it has to be larger in size than ε₂ in both, and no such range is 0.05 eV wide. Within that stretch it comes nearest at 0.83 eV, where ε is 17 + 28i across c and −12 + 19i along c."]}, "run_times": {"this_property": ["r²SCAN single point with independent-particle optics (18 atoms, 175 k-points, 274 bands, k·p interpolation between the k-points): 4.4 min on 4 vCPUs (Intel Xeon Platinum 8488C)."]}}